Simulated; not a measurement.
{"formula": "BaPdScSe3", "space_group": "P2_1/m", "property": "Bader charges", "method": {"name": "r²SCAN+rVV10, with Bader's analysis of the density", "program": "our DFT code", "known_error": "In our tests on over 100 crystals, our DFT code's and VASP's mean charges of an element differed by 0.01 e in the median, and by about 0.3 e at most, in perchlorates, where our DFT code's match a calculation with all the electrons."}, "notes": ["Sites are numbered by element in the order of the structure's list, and are given only where an element's atoms differ by 0.05 e or more.", "A Bader charge is not an oxidation state: in a salt it's usually smaller, and in an alloy it also counts how the atoms share the space.", "Our own script averages the atoms' charges, and gives any maximum of the density on a bond between two like atoms of a non-metal or metalloid to those atoms.", "Electrons between the atoms, as in an electride, count as an atom's unless the density has a maximum there."], "values": {"mean_charges_e": {"Ba": 1.42, "Pd": -0.04, "Sc": 1.79, "Se": -1.06}, "charges_of_unlike_sites_e": {"Se1": -1.19, "Se2": -1.27, "Se3": -0.72}, "mean_basin_volumes_Å3": {"Ba": 26.4, "Pd": 18.8, "Sc": 10.8, "Se": 31.4}}, "structure": {"cell": {"a": 8.36, "b": 4.033, "c": 9.325, "beta": 107.25}, "sites": [["Ba", "2e", 0.2101, 0.25, 0.2491], ["Pd", "2e", 0.0972, 0.25, 0.5774], ["Sc", "2e", 0.6809, 0.25, 0.1543], ["Se", "2e", 0.1091, 0.25, 0.8689], ["Se", "2e", 0.544, 0.25, 0.8511], ["Se", "2e", 0.7445, 0.25, 0.4553]], "relaxed_in": "r²SCAN+rVV10", "starting_structure": "a calculated one from the Alexandria database"}, "ground_state": {"method": "r²SCAN+rVV10", "program": "our DFT code", "energy_above_hull_meV_per_atom": 59, "magnetic_order": "none"}, "run_times": {"this_property": ["Our DFT code, r²SCAN+rVV10 single point with Bader charges (12 atoms, 288 k-points): 16 s on 16 vCPUs (AMD EPYC)."]}}